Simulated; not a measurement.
{"formula": "La3PSe6", "space_group": "Cmc2_1", "property": "dielectric response", "method": {"name": "r²SCAN perturbation theory for the field, and r²SCAN+rVV10 finite displacements for the vibrations, at 0 K", "program": "dft", "known_error": "In our tests against measurements, in r²SCAN, electronic permittivities of main-group and closed-shell compounds were typically 4% too high (65 crystals), and static ones under 20 were 4% off (85, mostly measured at room temperature)."}, "notes": ["The indices and the reflectance, at normal incidence, hold well below the gap and above the vibrations, and the polarisability is by Clausius and Mossotti's relation. A single permittivity is a mean over directions, and the single index and the reflectance follow from the mean electronic permittivity. The principal indices are listed lowest first, and the birefringence is their spread.", "Tensors have x along a and y in the plane of a and b, and a Born tensor is that of the atom at its site's listed position, with a row for each direction of the field. An element's sites are numbered in the structure's order.", "The listed frequencies are harmonic, at Γ and transverse, with each degenerate set given once. Stability away from Γ wasn't calculated.", "The static permittivity is for a cell that keeps its shape, so it leaves out any part from a piezoelectric strain.", "The remaining notes are on the crystal's structure and ground state.", "The gap in r²SCAN+rVV10 is typically 20 to 30% too narrow, by our tests."], "structure": {"cell": {"a": 11.411, "b": 14.042, "c": 7.535}, "sites": [["La", "4a", 0, 0.1045, 0], ["La", "8b", 0.1868, 0.3999, 0.0688], ["P", "4a", 0, 0.3186, 0.6541], ["Se", "4a", 0, 0.2813, 0.2193], ["Se", "4a", 0, 0.4698, 0.794], ["Se", "8b", 0.161, 0.0228, 0.2853], ["Se", "8b", 0.1595, 0.2454, 0.7796]], "relaxed_in": "r²SCAN+rVV10", "starting_structure": "a calculated one from the Alexandria database"}, "values": {"static_permittivity": 13.5, "electronic_permittivity": 6.87, "ionic_permittivity": 6.58, "refractive_index": 2.62, "principal_refractive_indices": [2.591, 2.632, 2.643], "birefringence": 0.052, "reflectance_below_the_gap": 0.201, "electronic_polarisability_Å3_per_formula_unit": 47.7, "static_permittivity_tensor": [[14.4, 0, 0], [0, 13.5, 0], [0, 0, 12.5]], "electronic_permittivity_tensor": [[6.98, 0, 0], [0, 6.93, 0], [0, 0, 6.71]], "born_charges_e": [{"site": "La1", "mean": 3.99, "tensor": [[3.3, 0, 0], [0, 4.65, -0.11], [0, 0.04, 4.01]]}, {"site": "La2", "mean": 4.04, "tensor": [[4.55, 0.72, 0.46], [0.36, 3.59, 0], [0.3, 0.01, 3.98]]}, {"site": "P", "mean": 1.79, "tensor": [[2.23, 0, 0], [0, 1.85, -0.01], [0, 0.11, 1.29]]}, {"site": "Se1", "mean": -2.84, "tensor": [[-2.94, 0, 0], [0, -3.27, -0.37], [0, 0.03, -2.31]]}, {"site": "Se2", "mean": -1.92, "tensor": [[-1.91, 0, 0], [0, -1.81, -0.02], [0, -0.02, -2.03]]}, {"site": "Se3", "mean": -2.7, "tensor": [[-2.87, -0.13, -0.32], [-0.06, -2.3, -0.04], [-0.07, -0.09, -2.94]]}, {"site": "Se4", "mean": -1.85, "tensor": [[-2.02, 0.74, -0.19], [0.63, -2.0, -0.15], [-0.01, -0.04, -1.51]]}], "infrared_active_frequencies_cm-1": [44, 47, 54, 60, 62, 66, 74, 75, 78, 86, 87, 94, 98, 99, 105, 106, 116, 121, 121, 124, 133, 133, 137, 139, 140, 144, 149, 150, 151, 152, 154, 156, 160, 164, 177, 181, 182, 185, 187, 295, 297, 325, 330, 332], "permittivity_that_each_adds": [0.0, 0.0, 0.06, 0.03, 0.07, 0.01, 0.09, 0.4, 0.0, 0.1, 0.2, 0.05, 0.12, 0.08, 0.01, 0.01, 0.01, 0.07, 0.12, 0.28, 0.29, 0.0, 0.54, 0.79, 0.03, 0.33, 0.33, 0.01, 0.07, 0.51, 1.1, 0.09, 0.03, 0.07, 0.11, 0.02, 0.14, 0.0, 0.12, 0.06, 0.05, 0.04, 0.01, 0.12], "other_optical_frequencies_cm-1": [31, 47, 70, 82, 89, 106, 124, 131, 135, 145, 165, 170, 340], "highest_polar_longitudinal_frequency_cm-1": 342}, "ground_state": {"method": "r²SCAN+rVV10", "program": "dft", "energy_above_hull_meV_per_atom": 133, "magnetic_order": "none"}, "notes_on_the_results": {"notes": ["Of the 6.58 that the ions add to the mean permittivity, 1.10 comes from the vibration at 154 cm⁻¹ (kinetic energy 60% Se and 40% La), 0.79 from that at 139 cm⁻¹ (66% Se and 32% La) and 0.54 from that at 137 cm⁻¹ (73% Se and 27% La). The lowest vibration that adds 0.1 or more is at 75 cm⁻¹ (53% Se and 43% La), and adds 0.40. The polar vibrations' mean frequency, weighted by what each adds and taken over inverse squares, is 124 cm⁻¹. That leaves out those under 62 cm⁻¹, which together add only 0.09.", "The lowest optical vibration's kinetic energy is 76% Se, 14% P and 10% La, and the highest one's 78% P and 21% Se."]}, "run_times": {"this_property": ["r²SCAN+rVV10 finite-difference Γ-point phonons with their ground state (20 atoms, 24 k-points): 2.9 min on 16 vCPUs (AMD EPYC).", "r²SCAN DFPT permittivity and Born charges with their ground state (20 atoms, 24 k-points, further k-points of its own for the field's response): 48 s on 16 vCPUs (AMD EPYC).", "Together these used 60 vCPU-minutes."]}}